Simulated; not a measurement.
{"formula": "MnPd5Sn", "space_group": "P4/mmm", "property": "magnetocrystalline anisotropy and orbital moments", "method": {"name": "r²SCAN with spin–orbit coupling, in the projected form, by second variation, summed by tetrahedra", "program": "dft", "known_error": "On 20 ferromagnetic metals in our tests, given their measured structures and orders, it had the measured easy direction for 16 and the anisotropy constant within a factor of two for 10, but another order can reverse its sign. r²SCAN has no unique form for spins that can tilt. On 60 random magnets with small cells, in the DFT code but with smearing, older PAW data and coarser k-meshes, the spin–orbit part in its multicollinear form, which we trust less, differed from the projected form's by a median of 21%, and had the other sign for 6. In the projected form, second variation came within 10% of self-consistent runs for 56 of the 58 of those that had both."}, "notes": ["The anisotropy is for 0 K, and includes the dipolar energy. We haven't tested the orbital moments against measurements.", "An element's sites are numbered as they come in the structure.", "The remaining notes are on the crystal's structure and ground state.", "r²SCAN can give a metal moments that are too large, or that the real one lacks, and can choose the wrong order."], "values": {"anisotropy_constant_MJ_per_m3": -0.063, "anisotropy_energy_meV_per_magnetic_atom": -0.046, "easy_plane_at_right_angles_to": "c", "direction_is_clear_of_the_k_point_error": true, "field_that_turns_it_out_of_the_plane_T": 0.37, "spin_magnetisation_T": 0.44, "orbital_moments_μB": {"spins along c": {"Mn": 0.018, "Sn": -0.003}, "spins along a": {"Mn": 0.016, "Sn": 0.001}}}, "structure": {"cell": {"a": 3.959, "c": 7.437}, "sites": [["Mn", "1a", 0, 0, 0], ["Pd", "1c", 0.5, 0.5, 0], ["Pd", "4i", 0, 0.5, 0.2595], ["Sn", "1d", 0.5, 0.5, 0.5]], "relaxed_in": "r²SCAN", "starting_structure": "a calculated one from the Alexandria database"}, "ground_state": {"method": "r²SCAN", "program": "dft", "energy_above_hull_meV_per_atom": 78, "magnetic_order": "ferromagnetic"}, "notes_on_the_results": {"notes": ["Spin–orbit coupling is added to the collinear state by second variation. In r²SCAN the spin moments within atomic spheres are Mn 4.19, Pd1 0.07, Pd2 0.04 μB.", "The spins lie in the plane at right angles to c. Along c they cost 0.046 meV per magnetic atom more, so K = −0.063 MJ/m³, to within about 0.014 from the k-points and how they are summed.", "In meV per magnetic atom, the energy along a less that along c is made of +0.011 from spin–orbit coupling in second variation with smearing, −0.001 from removing the smearing and −0.057 from the dipolar fields between the atoms (without a sample's shape). Half the change in each element's spin–orbit energy is Mn −0.002, Pd +0.010, Sn +0.003. That splits what two elements cause together equally between them, and would add up to the first part if second order were exact.", "Orbital moments are means over a site's atoms, projected on orthogonalised (Löwdin) atomic orbitals, in second variation, and positive where parallel to the atom's spin.", "As a magnet it has no easy axis, and so no magnetic hardness.", "The dipolar part is summed over the spin density of the run without spin–orbit coupling. It leaves out each atom's field on itself, taking an atom to be all the points that lie nearest to it.", "In its projected form, r²SCAN sees the spin density only along the direction that is being tested, so a tilt of the spins away from that direction has no exchange field.", "The finest k-mesh has 3,456 points. The directions' energies are summed on it by tetrahedra, which have no smearing but converge more slowly with the k-mesh. The density, the spin and orbital moments and the elements' shares have a Gaussian smearing of 0.1 eV. The PAW data and the cutoff, of 528 eV, are the defaults of the DFT code."]}, "run_times": {"this_property": ["r²SCAN single point (7 atoms, 432 k-points, spin-polarised): 37 s on 4 vCPUs (Intel Xeon).", "NumPy and SciPy, dipolar sum over the spin density: 6 s on 4 vCPUs (Intel Xeon).", "r²SCAN single point with force-theorem magnetic anisotropy, continued from the converged state (7 atoms, 432 k-points, 3,456-point k-mesh for the non-self-consistent bands, spin-polarised): 5.2 min on 4 vCPUs (Intel Xeon).", "Together these used 24 vCPU-minutes."]}}